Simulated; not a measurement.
{"formula": "Nb2Co3Ge", "space_group": "P6_3/mmc", "property": "magnetocrystalline anisotropy and orbital moments", "method": {"name": "r²SCAN with spin–orbit coupling, in the projected form, by second variation, summed by tetrahedra, without the spins' canting", "program": "dft", "known_error": "On 20 ferromagnetic metals in our tests, given their measured structures and orders, it had the measured easy direction for 16 and the anisotropy constant within a factor of two for 10, but another order can reverse its sign. r²SCAN has no unique form for spins that can tilt. On 60 random magnets with small cells, in the DFT code but with smearing, older PAW data and coarser k-meshes, the spin–orbit part in its multicollinear form, which we trust less, differed from the projected form's by a median of 21%, and had the other sign for 6."}, "notes": ["The anisotropy is for 0 K, and includes the dipolar energy. We haven't tested the orbital moments against measurements.", "The remaining notes are on the crystal's structure and ground state.", "r²SCAN puts the magnetic metals Cr, Fe and Co too low in energy beside many of their compounds, so one that has been made can seem unstable, most of all where that element is among its competing phases.", "r²SCAN can give a metal moments that are too large, or that the real one lacks, and can choose the wrong order."], "values": {"anisotropy_constant_MJ_per_m3": -2.41, "anisotropy_energy_meV_per_magnetic_atom": -0.41, "easy_plane_at_right_angles_to": "c", "direction_is_clear_of_the_k_point_error": true, "field_that_turns_it_out_of_the_plane_T": 6.6, "spin_magnetisation_T": 0.91, "orbital_moments_μB": {"spins along c": {"Nb": -0.01, "Co": 0.072}, "spins along a": {"Nb": 0.004, "Co": 0.089}}}, "structure": {"cell": {"a": 4.839, "c": 8.08}, "sites": [["Nb", "4f", "1/3", "2/3", 0.0694], ["Co", "6h", 0.8268, 0.6536, 0.25], ["Ge", "2a", 0, 0, 0]], "relaxed_in": "r²SCAN", "starting_structure": "a calculated one from the Materials Project"}, "ground_state": {"method": "r²SCAN", "program": "dft", "energy_above_hull_meV_per_atom": 53, "magnetic_order": "ferromagnetic"}, "notes_on_the_results": {"notes": ["Spin–orbit coupling is added to the collinear state by second variation. In r²SCAN the spin moments within atomic spheres are Nb 0.39, Co 1.89, Ge −0.04 μB. The magnetic atoms are taken to be those of Co.", "The spins lie in the plane at right angles to c. Along c they cost 0.41 meV per magnetic atom more, so K = −2.41 MJ/m³, to within about 0.04 from the k-points and how they are summed.", "In meV per magnetic atom, the energy along a less that along c is made of −0.372 from spin–orbit coupling in second variation with smearing, −0.010 from removing the smearing and −0.028 from the dipolar fields between the atoms (without a sample's shape). Half the change in each element's spin–orbit energy is Nb −0.126, Co −0.253, Ge +0.010. That splits what two elements cause together equally between them, and would add up to the first part if second order were exact.", "Orbital moments are means over a site's atoms, projected on orthogonalised (Löwdin) atomic orbitals, in second variation, and positive where parallel to the atom's spin.", "As a magnet it has no easy axis, and so no magnetic hardness.", "The dipolar part is summed over the spin density of the run without spin–orbit coupling. It leaves out each atom's field on itself, taking an atom to be all the points that lie nearest to it. With touching spheres as the atoms, it would be −0.026 meV per magnetic atom, in place of −0.028.", "In its projected form, r²SCAN sees the spin density only along the direction that is being tested, so a tilt of the spins away from that direction has no exchange field. Symmetry lets the spins cant when they lie along some of these directions. The projected form leaves out the energy of that canting, which can exceed the whole anisotropy, and reverse its sign.", "The finest k-mesh has 2,560 points. The directions' energies are summed on it by tetrahedra, which have no smearing but converge more slowly with the k-mesh. The density, the spin and orbital moments and the elements' shares have a Gaussian smearing of 0.1 eV. The PAW data and the cutoff, of 561 eV, are the defaults of the DFT code."]}, "run_times": {"this_property": ["r²SCAN single point (12 atoms, 320 k-points, spin-polarised): 69 s on 4 vCPUs (Intel Xeon).", "NumPy and SciPy, dipolar sum over the spin density: 12 s on 4 vCPUs (Intel Xeon).", "r²SCAN single point with force-theorem magnetic anisotropy, continued from the converged state (12 atoms, 320 k-points, 2,560-point k-mesh for the non-self-consistent bands, spin-polarised): 11 min on 4 vCPUs (Intel Xeon).", "Together these used 48 vCPU-minutes."]}}